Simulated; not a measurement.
{"formula": "PdCr2Se4", "space_group": "Fd-3m", "property": "plasma frequency and Fermi velocity", "method": {"name": "r²SCAN", "program": "The DFT code and BoltzTraP2 26.3.1", "known_error": "In our tests on 28 metals, its plasma frequencies missed the measured ones by 13% in the median and were mostly too high, most of all in the magnets Fe and FeSn, at 1.7 and 2.6 times the measured."}, "notes": ["BoltzTraP2 interpolated the bands from 73 irreducible k-points. The sums over the Fermi surface are at 300 K, without spin–orbit coupling. The plasma frequency is Drude's, unscreened. All electrons are taken to have one mean free path λ, which isn't calculated. Correlations that make electrons heavier are left out.", "These are the figures of the magnetic order that is given, and can change much with that order.", "The remaining notes are on the crystal's structure and ground state.", "Without a U, r²SCAN can turn an insulating sulfide or selenide with moments into a metal, as r²SCAN did GaV₄S₈ in our tests, though most such metals had no gap in HSE06 either.", "r²SCAN can give a metal moments that are too large, or that the real one lacks, and can choose the wrong order."], "structure": {"origin_choice": 2, "cell": {"a": 10.507}, "sites": [["Pd", "8a", 0.125, 0.125, 0.125], ["Cr", "16d", 0.5, 0.5, 0.5], ["Se", "32e", 0.2606, 0.2606, 0.2606]], "relaxed_in": "r²SCAN", "starting_structure": "a calculated one from the Alexandria database"}, "values": {"plasma_frequency_eV": 2.66, "rms_fermi_velocity_1e5_m_per_s": 3.53, "resistivity_times_mean_free_path_1e-16_ohm_m2": 27.2, "spin_polarisation_of_current_percent": -26}, "ground_state": {"method": "r²SCAN", "program": "dft", "energy_above_hull_meV_per_atom": 72, "magnetic_order": "ferrimagnetic"}, "notes_on_the_results": {"notes": ["The mean plasma frequency is 1.62 eV for the majority spin and 2.12 eV for the minority spin, which add in squares. In these sums the two spins have 0.28 and 0.17 states per eV and atom, with root-mean-square velocities of 2.71 and 4.59 × 10⁵ m/s. With one relaxation time, the current's spin polarisation is 26%, in favour of the minority spin."]}, "run_times": {"this_property": ["r²SCAN single point with band energies, 5 runs (14 atoms, 7×7×7 k-mesh, spin-polarised): from 15 s (bands at 20 k-points) to 57 s (bands at 320 k-points) on 16 vCPUs (AMD EPYC), summing to 2.6 min.", "BoltzTraP2, band interpolation and Boltzmann transport, 3 runs (14 atoms, 13 bands): from 5 s (20 irreducible k-points) to 5 s (73 irreducible k-points) on 4 vCPUs (AMD EPYC), summing to 15 s.", "Together these used 42 vCPU-minutes."]}}